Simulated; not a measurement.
{"material": "amorphous SiO₂/largely crystalline HfO₂ with an oxide layer of 75% Sc and 25% C", "family": "dipole layers between amorphous silica and largely crystalline hafnia", "design": {"dopant": "Sc", "codopant": "C", "share": 25}, "added_cations_1e14_per_cm2": {"C": 1.81, "Sc": 5.44}, "method": "Learned potentials made this structure. NEP89 quenched the two films, and PET-MAD relaxed them, and then, with every mass set to 25 u, melted the middle of the stack at 5000 K, held it at 3200 K for 4.5 ps, cooled it to 1400 K in 9 ps and then to 100 K, and relaxed it. r²SCAN at 500 eV (PAW, Γ point, dipole correction) then relaxed it for up to 12 steps, towards 0.12 eV/Å. Atoms tagged 0 stayed where the potentials put them, and those tagged 2 moved as one body. The undoped stacks' and crystalline oxides' values were calculated beforehand in the DFT code, with the same PAW files. A threshold shift is the vacuum step of a blank, which is the same stack with a layer of HfO₂, less this stack's. In trials with C alone, no chain of bonds joined the silica to the hafnia in 12 of 16 cells. The shift of such a cell is that of two separate faces with the oxide between them, and not of a bonded gate stack. About half of the carbon was free CO₂.", "check_against_measurements": "This method missed its check: for six elements, differences between mean shifts were 0.32 V off, where 0.25 was allowed and predicting no change gives 0.44. That supports a large change's direction, and not its size. The other quantities are unchecked. No measured shift was compared for C. Measured with Sc alone, in other stacks: −0.05 V for a whole film of its oxide, with fixed charge taken out (Adachi et al., ECS Transactions 11(4), 157, 2007).", "limits": "There is no silicon channel, gate metal or fixed charge, and the layer was put at the interface by hand. The potentials have no explicit long-range electrostatics. PET-MAD's energies favour large dipoles more than r²SCAN's do, so it probably exaggerates differences between layers. The slab's free faces can set its gap. The melt's height is fixed by an assumed volume for each oxide, which the added thickness mostly repeats.", "note": "This is one small glass. Its step scatters from glass to glass by 0.6 to 1.2 V, depending on the layer, so only the mean of many is a prediction. A state's shares are as the DFT code divides it among the atoms, and another division would give other shares.", "zero_of_the_shifts": "The blank only adds HfO₂ to HfO₂, which should shift nothing, yet its vacuum step lies 0.26 ± 0.05 V from that of the stack with no layer, for an unknown cause. So the zero of these shifts is unsure by about that much, and those from the blank were mostly more negative than the measured ones. This layer's mean shift is negative from the blank and positive from the stack with no layer, so the calculation doesn't show which way it moves a threshold.", "threshold_shift_of_all_cells_V": {"mean": -0.112, "standard_error": 0.085, "cells": 128, "mean_from_the_stack_with_no_layer": 0.152}, "r2SCAN": {"vacuum_step_hafnia_less_silica_eV": -3.143, "slab_gap_eV": 2.725, "highest_filled_state_shares": {"O": 0.96, "Si": 0.04, "Hf": 0.0, "C": 0.0, "Sc": 0.0}, "lowest_empty_state_shares": {"O": 0.4, "Si": 0.0, "Hf": 0.6, "C": 0.0, "Sc": 0.0}, "threshold_shift_V": 1.286, "largest_force_left_eV_per_angstrom": 0.118, "dopants": {"C": {"effective_coordination_number": 1.5, "oxygen_bond_angstrom": 1.141, "share_of_its_oxygens_on_Si": 0.0, "share_of_its_oxygens_on_Hf": 0.0}, "Sc": {"effective_coordination_number": 4.71, "oxygen_bond_angstrom": 2.064, "share_of_its_oxygens_on_Si": 0.52, "share_of_its_oxygens_on_Hf": 0.52}}, "Si_O_Si_bridges": 40, "oxygens_on_one_Si": 16, "O_O_bonds": 1}, "structure_from_the_learned_potentials": {"cell_angstrom": [10.5, 10.5, 29.0], "elements": "O O Si O Si O O O O O Si Si O O O O O O O Si O O Si O O O O O Si O O O O Si O Si O Si O O Si O O O Si O O O Si O Si Si Si Si Si O O O O O O O O O Si Si Si Si O Si O Si Hf O O O Hf Hf O O O O O O Hf Hf O O O O O O O O O O O O O O O Hf Hf O O Hf Hf O O Hf Hf O O O Hf O O Hf Hf Hf O Hf O O O O O Hf O O Hf Hf O Hf O O O O Hf Hf O O Hf Hf O C O Sc O O O O O O Sc Sc O Sc C O O Sc O O Sc", "tags": "000100110111100000111011001101010000010101100100101111111100111110000000112212212121222121111221222222112111122221221122112121122211211112121112111111111111111111111", "positions_angstrom": [[3.497, 2.172, 6.152], [4.709, 10.22, 8.479], [0.591, 2.062, 8.513], [7.435, 2.588, 9.374], [2.102, 1.363, 6.162], [1.678, 7.81, 5.054], [0.814, 1.927, 10.108], [9.832, 5.136, 18.171], [9.574, 1.588, 8.17], [8.603, 0.985, 10.615], [6.253, 5.802, 9.593], [8.629, 5.225, 11.368], [7.11, 5.264, 10.822], [1.025, 2.388, 5.496], [9.637, 4.157, 6.245], [4.038, 8.484, 5.706], [7.383, 0.137, 8.121], [5.687, 0.768, 6.312], [4.348, 8.508, 10.809], [1.34, 5.501, 15.108], [7.935, 8.057, 9.557], [10.448, 8.305, 8.787], [4.691, 1.045, 9.444], [9.568, 6.204, 10.443], [1.365, 6.654, 7.434], [8.922, 6.267, 7.865], [6.686, 7.383, 9.256], [2.301, 7.575, 9.681], [2.509, 8.99, 5.812], [8.046, 2.353, 16.711], [2.26, 10.498, 5.286], [3.279, 1.325, 10.197], [4.19, 7.248, 8.082], [8.236, 1.189, 8.989], [9.948, 6.637, 5.519], [6.011, 10.142, 7.453], [7.526, 5.428, 5.825], [3.945, 7.409, 9.719], [5.747, 3.474, 6.226], [6.212, 7.554, 17.899], [4.978, 2.168, 6.766], [0.003, 8.687, 12.564], [4.436, 3.702, 12.744], [4.911, 2.234, 8.409], [9.001, 5.64, 6.373], [9.431, 3.692, 14.55], [5.216, 6.1, 6.186], [1.629, 1.094, 7.71], [1.982, 1.597, 11.187], [0.963, 3.523, 7.873], [9.074, 5.242, 14.377], [9.284, 7.184, 9.145], [5.608, 2.606, 13.072], [2.92, 3.551, 13.351], [9.851, 8.984, 16.894], [4.711, 5.978, 10.08], [4.613, 2.043, 16.739], [2.146, 0.268, 12.07], [6.573, 4.87, 8.279], [2.074, 9.091, 7.364], [10.24, 7.714, 17.912], [4.888, 1.114, 13.101], [9.068, 3.666, 11.239], [2.326, 4.985, 13.907], [7.964, 2.488, 10.936], [6.244, 4.941, 6.672], [4.938, 7.596, 6.714], [1.471, 7.997, 8.36], [6.199, 8.6, 6.986], [1.042, 6.544, 5.835], [1.518, 5.007, 5.552], [0.704, 3.779, 6.271], [9.833, 8.9, 19.871], [6.292, 2.445, 18.443], [6.378, 6.475, 22.131], [9.878, 3.952, 21.941], [6.514, 3.871, 19.872], [8.128, 5.36, 22.423], [8.124, 9.239, 23.877], [1.172, 7.774, 19.943], [6.378, 3.951, 21.939], [8.231, 2.543, 19.954], [2.878, 6.475, 22.133], [1.989, 8.312, 13.699], [4.627, 5.361, 22.423], [1.126, 0.112, 22.409], [8.131, 6.8, 23.943], [2.66, 2.364, 18.23], [9.877, 1.232, 22.123], [2.997, 2.621, 14.709], [8.196, 10.267, 20.229], [9.742, 10.196, 18.103], [4.729, 5.095, 20.116], [4.625, 9.24, 23.881], [4.628, 6.8, 23.946], [10.101, 2.347, 18.168], [6.375, 9.203, 21.928], [4.626, 3.986, 23.892], [9.878, 6.478, 22.121], [4.626, 1.544, 23.938], [9.878, 9.206, 21.926], [6.378, 7.95, 23.514], [4.733, 6.177, 18.325], [4.6, 10.29, 20.234], [2.878, 9.201, 21.927], [8.069, 6.693, 17.627], [9.853, 3.835, 19.831], [0.589, 9.421, 16.014], [2.788, 10.309, 18.302], [1.127, 5.36, 22.422], [9.878, 7.948, 23.508], [1.128, 3.986, 23.894], [1.127, 1.544, 23.94], [1.084, 5.124, 20.216], [2.878, 7.949, 23.514], [2.877, 1.227, 22.122], [1.103, 2.548, 20.199], [4.599, 1.174, 18.634], [9.878, 2.694, 23.521], [6.377, 2.693, 23.519], [1.144, 4.224, 16.146], [1.122, 1.133, 18.752], [8.126, 3.986, 23.896], [6.713, 5.08, 18.199], [2.876, 3.951, 21.938], [2.982, 7.588, 18.097], [10.459, 6.11, 14.524], [4.626, 0.111, 22.407], [1.123, 6.799, 23.943], [6.377, 1.228, 22.125], [8.032, 1.264, 18.428], [2.825, 3.684, 19.895], [8.127, 1.544, 23.942], [2.987, 8.874, 19.787], [0.995, 10.319, 20.256], [8.182, 5.014, 20.372], [8.182, 7.767, 19.507], [1.126, 9.239, 23.88], [1.231, 6.327, 18.462], [8.127, 0.114, 22.408], [6.36, 10.443, 18.316], [4.687, 4.846, 16.671], [6.397, 8.911, 19.658], [2.877, 2.693, 23.517], [3.742, 9.762, 15.445], [0.992, 8.519, 13.12], [4.702, 7.768, 19.92], [2.437, 8.648, 16.203], [6.874, 2.658, 12.105], [4.489, 2.546, 20.087], [8.499, 5.676, 12.933], [2.038, 2.923, 12.149], [7.566, 10.077, 14.306], [6.015, 2.802, 14.627], [9.612, 3.628, 16.501], [4.362, 1.022, 15.035], [2.801, 4.99, 18.334], [3.123, 3.594, 16.576], [6.663, 10.474, 14.838], [1.91, 6.637, 16.11], [8.421, 8.414, 16.465], [6.249, 3.434, 16.493], [5.598, 0.644, 10.676], [8.245, 5.495, 15.838], [4.113, 10.237, 11.712]]}, "structure_after_r2SCAN": {"cell_angstrom": [10.5, 10.5, 29.0], "elements": "O O Si O Si O O O O O Si Si O O O O O O O Si O O Si O O O O O Si O O O O Si O Si O Si O O Si O O O Si O O O Si O Si Si Si Si Si O O O O O O O O O Si Si Si Si O Si O Si Hf O O O Hf Hf O O O O O O Hf Hf O O O O O O O O O O O O O O O Hf Hf O O Hf Hf O O Hf Hf O O O Hf O O Hf Hf Hf O Hf O O O O O Hf O O Hf Hf O Hf O O O O Hf Hf O O Hf Hf O C O Sc O O O O O O Sc Sc O Sc C O O Sc O O Sc", "tags": "000100110111100000111011001101010000010101100100101111111100111110000000112212212121222121111221222222112111122221221122112121122211211112121112111111111111111111111", "positions_angstrom": [[3.497, 2.172, 6.152], [4.709, 10.22, 8.479], [0.591, 2.062, 8.513], [7.454, 2.571, 9.442], [2.102, 1.363, 6.162], [1.678, 7.81, 5.054], [0.848, 1.886, 10.112], [10.117, 4.678, 18.146], [9.574, 1.588, 8.17], [8.693, 0.92, 10.574], [6.283, 5.768, 9.614], [8.718, 5.167, 11.337], [7.179, 5.247, 10.843], [1.025, 2.388, 5.496], [9.637, 4.157, 6.245], [4.038, 8.484, 5.706], [7.383, 0.137, 8.121], [5.687, 0.768, 6.312], [4.418, 8.412, 10.792], [1.593, 5.066, 15.136], [7.943, 7.999, 9.631], [10.448, 8.305, 8.787], [4.706, 1.046, 9.428], [9.632, 6.18, 10.437], [1.365, 6.654, 7.434], [8.922, 6.267, 7.865], [6.706, 7.347, 9.259], [2.311, 7.562, 9.68], [2.509, 8.99, 5.812], [8.316, 1.895, 16.71], [2.26, 10.498, 5.286], [3.294, 1.229, 10.196], [4.19, 7.248, 8.082], [8.236, 1.189, 8.989], [9.948, 6.637, 5.519], [6.011, 10.142, 7.453], [7.526, 5.428, 5.825], [3.948, 7.338, 9.702], [5.747, 3.474, 6.226], [6.513, 7.068, 17.901], [4.978, 2.168, 6.766], [0.208, 8.362, 12.696], [4.637, 3.262, 12.726], [4.911, 2.234, 8.409], [9.001, 5.64, 6.373], [9.609, 3.304, 14.48], [5.216, 6.1, 6.186], [1.629, 1.094, 7.71], [1.992, 1.448, 11.173], [0.963, 3.523, 7.873], [9.315, 4.873, 14.316], [9.302, 7.169, 9.146], [5.834, 2.214, 13.081], [3.152, 3.154, 13.384], [10.15, 8.532, 16.888], [4.726, 5.915, 10.075], [4.889, 1.583, 16.747], [2.179, 0.09, 12.015], [6.573, 4.87, 8.279], [2.074, 9.091, 7.364], [10.532, 7.27, 17.915], [5.171, 0.695, 13.117], [9.186, 3.62, 11.167], [2.715, 4.597, 14.055], [8.105, 2.415, 10.95], [6.244, 4.941, 6.672], [4.938, 7.596, 6.714], [1.471, 7.997, 8.36], [6.199, 8.6, 6.986], [1.042, 6.544, 5.835], [1.518, 5.007, 5.552], [0.704, 3.779, 6.271], [10.136, 8.399, 19.851], [6.574, 1.942, 18.454], [6.688, 5.926, 22.109], [10.188, 3.403, 21.919], [6.83, 3.379, 19.845], [8.438, 4.81, 22.401], [8.433, 8.689, 23.854], [1.49, 7.256, 19.914], [6.688, 3.401, 21.917], [8.535, 2.041, 19.932], [3.187, 5.925, 22.11], [2.24, 7.982, 13.755], [4.937, 4.811, 22.401], [1.436, -0.437, 22.386], [8.441, 6.25, 23.921], [2.909, 1.888, 18.186], [10.187, 0.682, 22.101], [3.263, 2.152, 14.695], [8.497, 9.754, 20.225], [10.015, 9.728, 18.102], [5.032, 4.564, 20.094], [4.935, 8.69, 23.858], [4.937, 6.25, 23.924], [10.396, 1.88, 18.142], [6.684, 8.654, 21.905], [4.936, 3.436, 23.87], [10.188, 5.928, 22.099], [4.935, 0.995, 23.915], [10.188, 8.656, 21.903], [6.688, 7.4, 23.491], [5.033, 5.687, 18.319], [4.913, 9.763, 20.215], [3.187, 8.651, 21.904], [8.374, 6.229, 17.6], [10.159, 3.333, 19.789], [0.914, 9.008, 16.065], [3.083, 9.814, 18.293], [1.436, 4.811, 22.4], [10.188, 7.398, 23.486], [1.438, 3.437, 23.872], [1.437, 0.994, 23.917], [1.38, 4.596, 20.189], [3.187, 7.4, 23.492], [3.186, 0.677, 22.099], [1.396, 2.018, 20.196], [4.888, 0.662, 18.614], [10.187, 2.144, 23.499], [6.687, 2.143, 23.497], [1.38, 3.759, 16.129], [1.396, 0.647, 18.728], [8.436, 3.436, 23.873], [7.019, 4.582, 18.171], [3.185, 3.401, 21.916], [3.325, 7.104, 18.074], [10.763, 5.644, 14.437], [4.935, -0.439, 22.385], [1.432, 6.249, 23.921], [6.687, 0.678, 22.103], [8.321, 0.784, 18.404], [3.106, 3.172, 19.858], [8.437, 0.994, 23.919], [3.295, 8.361, 19.763], [1.292, 9.805, 20.229], [8.494, 4.502, 20.349], [8.484, 7.266, 19.505], [1.436, 8.689, 23.857], [1.519, 5.836, 18.413], [8.437, -0.436, 22.386], [6.664, 9.948, 18.303], [4.96, 4.373, 16.668], [6.7, 8.402, 19.639], [3.187, 2.143, 23.495], [4.07, 9.321, 15.516], [1.218, 8.191, 13.215], [5.008, 7.248, 19.928], [2.756, 8.215, 16.244], [7.145, 2.47, 12.229], [4.733, 2.002, 20.065], [8.674, 5.456, 12.959], [2.13, 2.707, 12.226], [7.975, 9.755, 14.315], [6.211, 2.379, 14.654], [9.86, 3.18, 16.423], [4.691, 0.562, 15.037], [3.095, 4.512, 18.318], [3.386, 3.126, 16.537], [7.026, 10.088, 14.813], [2.062, 6.194, 16.2], [8.726, 7.96, 16.451], [6.503, 2.961, 16.509], [5.639, 0.696, 10.654], [8.568, 5.109, 15.822], [4.17, 10.14, 11.609]]}, "run_times": ["melt and quench of 2 cells with the learned potential PET-MAD, 64 runs (165 atoms): 2,082 to 5,912 s each on 4 vCPUs (AMD EPYC, Intel Xeon).", "r²SCAN relaxation, 128 runs (165 atoms): 123 to 1,053 s each on 16 vCPUs (AMD EPYC, Intel Xeon).", "HSE06 single point, 4 runs (165 atoms): 531 to 640 s each on 16 vCPUs (AMD EPYC, Intel Xeon)."]}